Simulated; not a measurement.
{"formula": "InN", "space_group": "F-43m", "property": "lattice thermal conductivity", "of": {"temperature_K": 600}, "method": {"name": "the phonons' Boltzmann equation with three-phonon, four-phonon and isotope scattering but none by electrons, and wave-like tunnelling between branches, on forces from r²SCAN", "program": "The DFT code, phono3py 4.13 and FourPhonon 1.3, with our own scripts for the force constants", "known_error": "In our test of r²SCAN near 300 K on 44 crystals that are bonded in three dimensions, it lay typically 13% above single crystals' measured values and 50% above polycrystals', and one in ten was off by a factor of 2. None of those was a metal or a magnet, or held hydrogen."}, "notes": ["The conductivity is a mean over directions, for the perfect lattice as it is at 0 K, whether or not that survives to this temperature.", "The force constants were fitted to the forces in 76 randomly displaced supercells, without the long-range forces of Born charges, which need a gap.", "In r²SCAN the crystal has no gap, or one of under 0.1 eV. Heat that electrons carry, which is most of a good metal's, is left out, and so is their scattering of phonons. In our test, InAs, InSb and black phosphorus, whose calculated gaps are under 0.1 eV, came within 13% of their measured conductivities. Cu, TiC and θ-TaN came within 15% of the lattice's part in published calculations that have that scattering, but W was 4 times as high. Al was about 2 to 3.5 times as high as published even without it. TiN, HfN, TaC and NbC, which were checked for their high values, were 4 to 9 times as high as published lattice parts.", "The strongest bonds set the cubic forces' share, which says little of a loosely held atom.", "The carriers' medians are weighted by the heat that each mode carries, and that of the free path needn't be the product of the other two. These medians follow whichever modes still carry the heat, so more scattering can raise them.", "Branches are counted from the lowest at each wavevector.", "The phonons' mesh has 9,261 wavevectors, and a listed mode's share of the heat is that of all its equivalent wavevectors together. The modes nearest Γ also stand for the longer waves that the mesh misses, so their shares, and those of the lowest frequencies, depend on the mesh. The four-phonon rates are sampled at random, so the lifetime and share of a mode that is scattered mostly that way can be far off.", "Tunnelling between branches is in the conductivity, and is left out of the shares of the heat and of the medians. Tunnelling isn't calculated again for any figure in grains, with one isotope or without four-phonon scattering.", "The grains' walls are taken to scatter every phonon.", "The heat capacity and the diffusivity too are the vibrations' alone.", "The supercells' electrons are smeared by 0.2 eV, which weakens any anomaly that comes from the Fermi surface.", "Wavevectors q are in the reciprocal axes of the conventional cell."], "caution": "The crystal's structure or ground state is in some doubt; see the notes after the results.", "structure": {"cell": {"a": 4.999}, "sites": [["In", "4a", 0, 0, 0], ["N", "4c", 0.25, 0.25, 0.25]], "relaxed_in": "r²SCAN", "starting_structure": "a calculated one from the Open Quantum Materials Database"}, "values": {"conductivity_W_per_m_K": 50, "isotopically_pure_conductivity_W_per_m_K": 50, "conductivity_in_100_nm_grains_W_per_m_K": 24, "lattice_thermal_diffusivity_mm2_per_s": 20, "isochoric_heat_capacity_MJ_per_m3_K": 2.47, "heat_carriers": {"median_free_path_nm": 96, "median_speed_km_per_s": 3.1, "median_lifetime_ps": 25, "percent_of_heat_capacity_that_carries_half_the_heat": 3.4}, "frequency_below_which_heat_is_carried_cm-1": {"50%": 95, "90%": 165}, "percent_of_heat_by_frequency_cm-1": {"0 to 40": 17, "40 to 60": 13, "60 to 80": 13, "80 to 100": 10, "100 to 120": 11, "120 to 140": 14, "140 to 160": 10, "160 to 180": 4, "180 to 200": 3, "over 200": 4}, "percent_of_heat_by_branch": {"1": 21, "2": 37, "3": 40, "4": 1, "5": 1, "6": 1}, "modes_that_carry_the_most_heat": [{"branch": 3, "at": "q = (1/21, 1/21, 1/21)", "equivalent_wavevectors": 8, "frequency_cm-1": 34, "speed_km_per_s": 6.0, "lifetime_ps": 290, "percent_of_heat": 4.5}, {"branch": 3, "at": "q = (1/7, 1/21, 1/21)", "equivalent_wavevectors": 24, "frequency_cm-1": 59, "speed_km_per_s": 5.6, "lifetime_ps": 93, "percent_of_heat": 2.6}, {"branch": 3, "at": "q = (2/21, 2/21, 0)", "equivalent_wavevectors": 12, "frequency_cm-1": 52, "speed_km_per_s": 5.5, "lifetime_ps": 150, "percent_of_heat": 2.2}, {"branch": 3, "at": "q = (2/21, 0, 0)", "equivalent_wavevectors": 6, "frequency_cm-1": 32, "speed_km_per_s": 5.0, "lifetime_ps": 220, "percent_of_heat": 1.7}, {"branch": 2, "at": "q = (2/21, 0, 0)", "equivalent_wavevectors": 6, "frequency_cm-1": 22, "speed_km_per_s": 3.4, "lifetime_ps": 470, "percent_of_heat": 1.6}, {"branch": 1, "at": "q = (2/21, 0, 0)", "equivalent_wavevectors": 6, "frequency_cm-1": 22, "speed_km_per_s": 3.4, "lifetime_ps": 470, "percent_of_heat": 1.6}, {"branch": 2, "at": "q = (1/7, 1/21, 1/21)", "equivalent_wavevectors": 24, "frequency_cm-1": 34, "speed_km_per_s": 3.1, "lifetime_ps": 160, "percent_of_heat": 1.4}, {"branch": 3, "at": "q = (2/7, 4/21, 2/21)", "equivalent_wavevectors": 48, "frequency_cm-1": 129, "speed_km_per_s": 4.7, "lifetime_ps": 36, "percent_of_heat": 1.3}], "heat_capacity_weighted_anharmonic_linewidth_percent_of_frequency": 0.58, "cubic_forces_at_classical_thermal_displacements_percent_of_harmonic": 25, "four_phonon_percent_of_heat_carrying_phonons_scattering": 18, "tunnelling_percent_of_conductivity": 1}, "ground_state": {"method": "r²SCAN", "program": "dft", "energy_above_hull_meV_per_atom": 13, "magnetic_order": "none"}, "notes_on_the_results": {"notes": ["The conductivity would be 34% higher without four-phonon scattering, and 8% lower in the relaxation-time approximation.", "Our own correction for the longest sound waves, which phono3py's mesh samples poorly, gives 6% of the conductivity.", "A separate calculation of its harmonic spectrum, by frozen waves, found no imaginary mode at its own wavevectors.", "The remaining notes are on the crystal's structure and ground state.", "The crystal lies 13 meV per atom above another structure of this formula, a measured one (COD 1010169) in space group P6_3mc.", "The ground state's bands, in r²SCAN, touch or overlap only slightly, and that functional can close a real gap."]}, "run_times": {"this_property": ["Drawing of randomly displaced supercells: 1 s on 4 vCPUs (AMD EPYC).", "r²SCAN single point, 74 runs: from 5 s (18 atoms, 63 k-points) to 32 s (30 atoms, 120 k-points) on 16 vCPUs, summing to 14 min.", "r²SCAN single point, 6 runs: from 15 s (18 atoms, 48 k-points) to 20 s (18 atoms, 60 k-points) on 4 vCPUs (AMD EPYC), summing to 1.7 min.", "phono3py and FourPhonon, phonon Boltzmann transport with three-phonon scattering and randomly sampled four-phonon processes, after a fit of force constants to given forces (2 atoms, 9,261 three-phonon q-points): 80 s on 16 vCPUs (AMD EPYC).", "Together these used 4.2 vCPU-hours."]}}